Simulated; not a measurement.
{"formula": "Na3Np2VSe6", "space_group": "C2/m", "property": "Bader charges", "method": {"name": "r²SCAN, with Bader's analysis of the density", "program": "our DFT code", "known_error": "In our tests on over 100 crystals, our DFT code's and VASP's mean charges of an element differed by 0.01 e in the median, and by about 0.3 e at most, in perchlorates, where our DFT code's match a calculation with all the electrons."}, "notes": ["A Bader charge is not an oxidation state: in a salt it's usually smaller, and in an alloy it also counts how the atoms share the space.", "Our own script averages the atoms' charges, and gives any maximum of the density on a bond between two like atoms of a non-metal or metalloid to those atoms.", "Electrons between the atoms, as in an electride, count as an atom's unless the density has a maximum there.", "The values leave out spin–orbit coupling.", "The remaining notes are on the crystal's structure and ground state.", "A partly filled 5f shell has several states in r²SCAN, and a calculation can end in one that is up to 0.1 eV per atom above the lowest, with another gap and another ranking of the magnetic orders.", "The ground state's moments on neptunium are the spins alone, without the orbital moments that spin–orbit coupling brings. The real moments on neptunium, and their order, may be quite different, or they may vanish.", "r²SCAN puts the filled 5f levels of neptunium too high and the empty ones too low, which can close a gap, and then makes its magnetic order unreliable.", "The ground state's two gaps alone don't show whether spin–orbit coupling has inverted the bands.", "r²SCAN can give a metal moments that are too large, or that the real one lacks, and can choose the wrong order."], "caution": "The crystal's structure or ground state is in some doubt; see the notes after the results.", "structure": {"cell": {"a": 7.088, "b": 12.197, "c": 7.322, "beta": 108.57}, "sites": [["Na", "2a", 0, 0, 0], ["Na", "4g", 0, 0.3321, 0], ["Np", "4h", 0, 0.1673, 0.5], ["V", "2d", 0, 0.5, 0.5], ["Se", "4i", 0.2621, 0, 0.7258], ["Se", "8j", 0.235, 0.3421, 0.7279]], "relaxed_in": "r²SCAN", "starting_structure": "a calculated one from the Alexandria database"}, "values": {"mean_charges_e": {"Na": 0.86, "Np": 1.84, "V": 1.31, "Se": -1.26}, "mean_basin_volumes_Å3": {"Na": 9.7, "Np": 21.1, "V": 12.8, "Se": 36.0}}, "ground_state": {"method": "r²SCAN", "program": "our DFT code", "energy_above_hull_meV_per_atom": 15, "magnetic_order": "ferromagnetic", "kind_of_order_is_decided_in_this_method": false}, "notes_on_the_results": {"notes": ["The remaining notes are on the crystal's structure and ground state.", "The magnetic order is undecided, since an order that lay near or below parallel spins in rougher runs has no final run on this structure.", "The ground state's bands, in r²SCAN, touch or overlap only slightly, and that functional can close a real gap."]}, "run_times": {"this_property": ["Our DFT code, r²SCAN single point with Bader charges (24 atoms, 144 k-points, spin-polarised): 17 min on 16 vCPUs (Intel Xeon)."]}}